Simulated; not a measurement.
{"material": "amorphous BeO on monolayer WS₂", "family": "amorphous insulators on monolayer channels", "design": {"channel": "WS2", "host": "Be", "guest": null, "share": 0.5, "nitrogen": 0}, "what": "one periodic stack of amorphous BeO and monolayer WS₂, with two interfaces", "formula": "Be84W12H8O88S24", "method": "A stack is periodic, with one perfect trigonal prismatic sheet of 12 formula units between the two faces of a film of the insulator. The film was melted and quenched alone by the learned potential PET-MAD, with every mass set to 25 u, and four hydrogens on each face, which extra anions balance (two H₂O in an oxide). Restraints kept it within 21 Å, the anions apart, and each hydrogen on an anion near its face. That potential, with D3's dispersion, laid the sheet on the film and set the stack's height. Then r²SCAN+rVV10 relaxed its atoms for up to about eight steps at Γ, and r²SCAN at one other k-point lined up the sheet and the film's middle by the potentials at their atoms. The insulator's edges are medians over 6 cells of the glass alone, which PET-MAD quenched and r²SCAN relaxed. They are from PBE0 with 1/ε∞ of exact exchange, in one snapshot of PET-MAD's zero-point and 300 K vibrations. The sheet is cut from the 2H crystal, as r²SCAN+rVV10 relaxes that. Its edges are the free sheet's in HSE06, each moved as spin–orbit coupling moves r²SCAN's. The code is our DFT code, but for the crystal, the spin–orbit shifts and the glass's ε∞, which are VASP's.", "check_against_measurements": {"summary": "This method failed its check, against 20 barriers for holes by photoemission on MoS₂ and WS₂ of one or more layers. A change of insulator was 1.31 eV off (root mean square), where 0.5 was allowed and predicting no change gives 1.28. The values were 1.0 eV off, and the worst, one each of TiO₂ and ZnO, 2.5 eV. Three changes of channel on silica were 0.95 eV off, against 0.57. Six conduction edges by internal photoemission were from 0.4 eV too low to 1.4 eV too high. These figures are from before hydrogen was tethered to the anions in the melt. The channel's gap, which the barrier for electrons subtracts, is unchecked, as are the density, the permittivity and the bonds.", "properties": {}}, "caveats": ["The barriers rest on the dipoles of the film's faces, which the potential and the assumed amount of hydrogen set, and the standard errors leave that out. The potential feels no long-range field, and nothing keeps a film unpolarised. So a stack's barriers are for the film's middle, between faces whose own can differ by 2 eV. An insulator that is grown on a sheet may meet it quite differently, and its screening of the sheet's gap isn't included.", "A stack has a gap if r²SCAN gives it over 0.3 eV at its one k-point. The others are averaged in, and the mean is unsound if they are the majority.", "By our own rule, a cell is partly crystallised if its cations' strongest Bragg peak is over half a perfect crystal's. Glassy ones have 0.15 to 0.4 of it, and some lie between.", "The hybrid's gaps of these glasses can miss those of real films by about 2 eV either way. Silica's is 9.9 eV against a measured 8.9 (Afanas'ev and Stesmans, 2000).", "The quick quench leaves defects in some films, such as molecules of water, or silicon with under four anions."], "this_stack": {"electron_barrier_ev": 3.64, "hole_barrier_ev": 2.605, "r2scan_gap_at_one_k_point_ev": 2.4}, "mean_of_all_stacks": {"electron_barrier_ev": 3.694, "hole_barrier_ev": 2.551, "percent_with_a_gap": 100.0}, "partly_crystallised": false, "strongest_bragg_peak_of_the_cations": 0.199, "closest_pair_across_without_hydrogen": {"atoms": "S–Be", "angstrom": 2.48}, "hydrogens_on_no_anion": 0, "oxygens_with_two_or_more_hydrogens": 0, "quench_ps": 15.3, "structure_from_learned_potential": {"lattice_angstrom": [[10.97, 0.0, 0.0], [-5.485, 9.5, 0.0], [0.0, 0.0, 22.422]], "sites_fractional": [["W", 0.1718, 0.6756, 0.0463], ["S", 0.8389, 0.343, 0.977], ["S", 0.8374, 0.341, 0.117], ["W", 0.3379, 0.0096, 0.0453], ["S", 0.0045, 0.6747, 0.977], ["S", 0.0065, 0.6767, 0.1166], ["W", 0.1711, 0.1758, 0.0461], ["S", 0.8382, 0.8415, 0.9779], ["S", 0.8393, 0.8437, 0.1168], ["W", 0.3385, 0.5099, 0.0469], ["S", 0.0041, 0.1759, 0.9769], ["S", 0.0042, 0.1749, 0.1168], ["W", 0.5049, 0.8421, 0.0451], ["S", 0.1717, 0.5085, 0.9772], ["S", 0.1717, 0.5101, 0.1168], ["W", 0.5052, 0.3434, 0.0475], ["S", 0.1705, 0.0093, 0.9759], ["S", 0.1725, 0.0099, 0.1151], ["W", 0.6714, 0.6759, 0.0475], ["S", 0.3394, 0.3443, 0.9773], ["S", 0.3374, 0.3423, 0.1166], ["W", 0.8381, 0.0092, 0.0466], ["S", 0.5057, 0.6749, 0.9765], ["S", 0.5048, 0.6775, 0.1165], ["W", 0.6718, 0.176, 0.0464], ["S", 0.3375, 0.8421, 0.9754], ["S", 0.3397, 0.8439, 0.1147], ["W", 0.8387, 0.5087, 0.0476], ["S", 0.5057, 0.1789, 0.9775], ["S", 0.504, 0.175, 0.1161], ["W", 0.0057, 0.8426, 0.0465], ["S", 0.673, 0.5098, 0.9782], ["S", 0.6717, 0.5093, 0.1175], ["W", 0.0046, 0.342, 0.0472], ["S", 0.6724, 0.0102, 0.9761], ["S", 0.6693, 0.007, 0.1149], ["Be", 0.7584, 0.0906, 0.4817], ["O", 0.4052, 0.5078, 0.3405], ["Be", 0.1657, 0.095, 0.5996], ["O", 0.5294, 0.5005, 0.5349], ["Be", 0.1898, 0.9537, 0.3795], ["O", 0.0447, 0.9039, 0.3526], ["Be", 0.3391, 0.9507, 0.4314], ["O", 0.918, 0.0291, 0.7592], ["Be", 0.797, 0.8542, 0.2943], ["Be", 0.1081, 0.3686, 0.6829], ["O", 0.5516, 0.9573, 0.8286], ["Be", 0.0186, 0.4438, 0.489], ["Be", 0.3936, 0.8117, 0.5247], ["O", 0.2659, 0.4112, 0.5441], ["Be", 0.9179, 0.3681, 0.8239], ["O", 0.8921, 0.4898, 0.8065], ["Be", 0.0761, 0.9063, 0.4938], ["Be", 0.909, 0.1277, 0.8239], ["O", 0.8302, 0.9842, 0.6501], ["Be", 0.6242, 0.2919, 0.3272], ["Be", 0.8392, 0.0513, 0.3874], ["Be", 0.9564, 0.4627, 0.611], ["Be", 0.5305, 0.3868, 0.7554], ["O", 0.819, 0.9779, 0.8578], ["Be", 0.9529, 0.9431, 0.3978], ["O", 0.804, 0.8971, 0.3634], ["O", 0.6469, 0.8334, 0.7621], ["Be", 0.1582, 0.8798, 0.7787], ["O", 0.3457, 0.9973, 0.7812], ["O", 0.678, 0.5315, 0.6342], ["O", 0.4541, 0.5887, 0.6333], ["O", 0.8206, 0.3719, 0.6495], ["Be", 0.83, 0.8615, 0.6114], ["Be", 0.7085, 0.0298, 0.6366], ["O", 0.0073, 0.6314, 0.3181], ["Be", 0.0505, 0.2698, 0.3995], ["O", 0.2184, 0.9885, 0.4494], ["Be", 0.9637, 0.0972, 0.6903], ["O", 0.3787, 0.3254, 0.6291], ["Be", 0.6729, 0.8237, 0.4054], ["Be", 0.0595, 0.0841, 0.7935], ["Be", 0.4209, 0.3839, 0.3211], ["O", 0.9256, 0.3694, 0.2703], ["O", 0.1212, 0.1408, 0.6591], ["Be", 0.2544, 0.4906, 0.3318], ["Be", 0.2977, 0.1214, 0.7948], ["Be", 0.7974, 0.7204, 0.4608], ["Be", 0.0368, 0.7062, 0.6776], ["Be", 0.4644, 0.0292, 0.8236], ["O", 0.3675, 0.2741, 0.463], ["O", 0.0823, 0.4606, 0.834], ["Be", 0.461, 0.0253, 0.3181], ["O", 0.0034, 0.1051, 0.4165], ["O", 0.8284, 0.2099, 0.8259], ["O", 0.3962, 0.7922, 0.7366], ["O", 0.7976, 0.6211, 0.5225], ["Be", 0.8241, 0.2489, 0.6866], ["O", 0.1179, 0.0687, 0.5277], ["O", 0.2233, 0.7855, 0.2427], ["O", 0.4818, 0.7411, 0.5318], ["O", 0.2531, 0.4056, 0.7114], ["O", 0.8686, 0.195, 0.3618], ["Be", 0.0442, 0.9694, 0.2862], ["O", 0.6448, 0.6933, 0.4438], ["Be", 0.6197, 0.9516, 0.2594], ["O", 0.3186, 0.9455, 0.3628], ["Be", 0.5227, 0.851, 0.7804], ["Be", 0.5526, 0.7473, 0.5932], ["Be", 0.98, 0.0536, 0.4881], ["O", 0.6845, 0.3458, 0.5453], ["Be", 0.3106, 0.1411, 0.2586], ["O", 0.7386, 0.2089, 0.457], ["O", 0.1235, 0.3418, 0.3343], ["Be", 0.0511, 0.5837, 0.8218], ["O", 0.3499, 0.1985, 0.859], ["O", 0.5928, 0.1416, 0.3525], ["O", 0.8856, 0.1016, 0.5179], ["Be", 0.4689, 0.6057, 0.3961], ["Be", 0.5096, 0.2588, 0.8631], ["Be", 0.8206, 0.0153, 0.2387], ["Be", 0.6977, 0.8602, 0.6917], ["Be", 0.7979, 0.8951, 0.7973], ["Be", 0.6829, 0.6138, 0.5721], ["O", 0.9402, 0.0108, 0.2686], ["Be", 0.2659, 0.9419, 0.2474], ["O", 0.5227, 0.529, 0.7431], ["Be", 0.155, 0.4573, 0.5696], ["O", 0.1357, 0.0057, 0.7928], ["Be", 0.2344, 0.4934, 0.4805], ["Be", 0.3223, 0.9487, 0.6107], ["Be", 0.5536, 0.1129, 0.6782], ["Be", 0.6831, 0.3974, 0.6648], ["O", 0.4093, 0.0791, 0.2588], ["Be", 0.5751, 0.5763, 0.6725], ["Be", 0.3581, 0.4252, 0.7632], ["O", 0.1697, 0.0042, 0.2491], ["O", 0.1607, 0.8144, 0.714], ["Be", 0.3748, 0.4077, 0.494], ["O", 0.3852, 0.5356, 0.454], ["Be", 0.7447, 0.3378, 0.4844], ["O", 0.5763, 0.1761, 0.8482], ["Be", 0.9318, 0.6318, 0.4764], ["Be", 0.6535, 0.6869, 0.7582], ["Be", 0.6735, 0.1151, 0.8381], ["O", 0.8951, 0.6323, 0.7113], ["O", 0.2979, 0.8235, 0.5728], ["Be", 0.5321, 0.8918, 0.4282], ["Be", 0.3103, 0.5315, 0.6648], ["O", 0.7129, 0.7258, 0.6913], ["O", 0.9291, 0.8829, 0.4658], ["O", 0.648, 0.4066, 0.4479], ["O", 0.6973, 0.7601, 0.5768], ["Be", 0.1565, 0.6773, 0.2966], ["Be", 0.459, 0.856, 0.6768], ["O", 0.1714, 0.5795, 0.5185], ["O", 0.9024, 0.4788, 0.4672], ["Be", 0.777, 0.2549, 0.2482], ["O", 0.2633, 0.6347, 0.3198], ["Be", 0.6925, 0.2594, 0.5958], ["Be", 0.9071, 0.4709, 0.3128], ["Be", 0.8176, 0.505, 0.7527], ["O", 0.1194, 0.7487, 0.8279], ["O", 0.0732, 0.2115, 0.8297], ["Be", 0.5244, 0.6453, 0.495], ["O", 0.3642, 0.2662, 0.7474], ["Be", 0.9458, 0.704, 0.5713], ["O", 0.5056, 0.3277, 0.3509], ["Be", 0.4022, 0.4501, 0.5883], ["Be", 0.4155, 0.7635, 0.3277], ["Be", 0.3206, 0.8872, 0.7276], ["Be", 0.9354, 0.7166, 0.3453], ["O", 0.0566, 0.7578, 0.5146], ["O", 0.166, 0.4954, 0.6381], ["O", 0.5624, 0.2354, 0.6413], ["O", 0.7832, 0.3942, 0.3571], ["O", 0.5516, 0.4168, 0.8477], ["O", 0.6659, 0.3952, 0.735], ["Be", 0.6503, 0.452, 0.5149], ["Be", 0.9736, 0.2919, 0.3126], ["O", 0.0939, 0.3825, 0.4489], ["O", 0.685, 0.1094, 0.6961], ["O", 0.4163, 0.9707, 0.6673], ["O", 0.422, 0.9009, 0.4658], ["O", 0.7448, 0.1032, 0.2389], ["Be", 0.5008, 0.3253, 0.4193], ["Be", 0.7934, 0.4862, 0.4115], ["O", 0.7277, 0.1373, 0.585], ["O", 0.6906, 0.8631, 0.2504], ["Be", 0.3798, 0.3521, 0.8589], ["Be", 0.1576, 0.3727, 0.8331], ["Be", 0.15, 0.6982, 0.5538], ["O", 0.776, 0.734, 0.807], ["Be", 0.2489, 0.1307, 0.4825], ["O", 0.2975, 0.0715, 0.5991], ["O", 0.5041, 0.7664, 0.3837], ["O", 0.3195, 0.4349, 0.8296], ["O", 0.9794, 0.3683, 0.5607], ["Be", 0.8143, 0.6745, 0.6667], ["Be", 0.4199, 0.2149, 0.619], ["Be", 0.8811, 0.2055, 0.5605], ["O", 0.8277, 0.7239, 0.2962], ["O", 0.5806, 0.8636, 0.6436], ["Be", 0.7399, 0.2181, 0.3853], ["O", 0.4808, 0.8978, 0.2904], ["O", 0.3228, 0.2855, 0.2689], ["O", 0.6943, 0.9689, 0.4353], ["O", 0.9265, 0.7951, 0.6195], ["O", 0.6613, 0.2992, 0.2541], ["O", 0.9627, 0.2497, 0.6918], ["O", 0.8698, 0.6565, 0.4125], ["Be", 0.2721, 0.2659, 0.6846], ["O", 0.0229, 0.6286, 0.6083], ["H", 0.5719, 0.2228, 0.2391], ["H", 0.2341, 0.2845, 0.2683], ["H", 0.8038, 0.6647, 0.2618], ["H", 0.3149, 0.793, 0.2378], ["H", 0.6325, 0.5079, 0.855], ["H", 0.1403, 0.7837, 0.8681], ["H", 0.8549, 0.7227, 0.7966], ["H", 0.8453, 0.947, 0.8929]]}, "structure_after_r2scan": {"lattice_angstrom": [[10.97, 0.0, 0.0], [-5.485, 9.5, 0.0], [0.0, 0.0, 22.422]], "sites_fractional": [["W", 0.1741, 0.7638, 0.0491], ["S", 0.8422, 0.433, 0.9785], ["S", 0.8415, 0.4304, 0.119], ["W", 0.3404, 0.0984, 0.0484], ["S", 0.0074, 0.7657, 0.98], ["S", 0.0087, 0.763, 0.1205], ["W", 0.1743, 0.2644, 0.049], ["S", 0.8424, 0.9299, 0.9836], ["S", 0.8412, 0.933, 0.1208], ["W", 0.3413, 0.5984, 0.0487], ["S", 0.0073, 0.2637, 0.9789], ["S", 0.0087, 0.266, 0.1196], ["W", 0.5079, 0.9312, 0.0481], ["S", 0.1747, 0.5981, 0.9785], ["S", 0.1743, 0.5968, 0.1186], ["W", 0.5084, 0.4324, 0.0496], ["S", 0.1717, 0.096, 0.9793], ["S", 0.1772, 0.1013, 0.1197], ["W", 0.6732, 0.7637, 0.0512], ["S", 0.3415, 0.4307, 0.979], ["S", 0.3409, 0.4319, 0.1191], ["W", 0.8415, 0.0993, 0.0501], ["S", 0.5098, 0.7645, 0.979], ["S", 0.5054, 0.765, 0.1197], ["W", 0.6755, 0.2652, 0.0482], ["S", 0.3404, 0.9311, 0.9783], ["S", 0.3411, 0.9318, 0.1178], ["W", 0.8413, 0.5981, 0.0498], ["S", 0.509, 0.2663, 0.9797], ["S", 0.5081, 0.2644, 0.1186], ["W", 0.01, 0.9318, 0.0516], ["S", 0.6753, 0.5998, 0.9801], ["S", 0.6744, 0.5969, 0.1206], ["W", 0.0082, 0.4313, 0.0486], ["S", 0.6766, 0.0977, 0.9787], ["S", 0.6722, 0.0988, 0.1177], ["Be", 0.7561, 0.0694, 0.4818], ["O", 0.4012, 0.4821, 0.3398], ["Be", 0.1661, 0.0772, 0.599], ["O", 0.5307, 0.4834, 0.5344], ["Be", 0.1897, 0.9321, 0.3784], ["O", 0.0467, 0.8846, 0.3504], ["Be", 0.339, 0.9306, 0.4304], ["O", 0.9176, 0.0167, 0.758], ["Be", 0.7965, 0.8302, 0.2944], ["Be", 0.1095, 0.3564, 0.6818], ["O", 0.5531, 0.9482, 0.8273], ["Be", 0.0197, 0.4252, 0.4881], ["Be", 0.3943, 0.7939, 0.524], ["O", 0.2674, 0.3939, 0.5443], ["Be", 0.9168, 0.3597, 0.824], ["O", 0.8904, 0.4816, 0.8085], ["Be", 0.0767, 0.8868, 0.4923], ["Be", 0.9051, 0.1191, 0.8202], ["O", 0.831, 0.9692, 0.6486], ["Be", 0.6214, 0.2687, 0.3263], ["Be", 0.839, 0.0305, 0.387], ["Be", 0.955, 0.4463, 0.61], ["Be", 0.5338, 0.375, 0.7589], ["O", 0.8121, 0.9708, 0.8555], ["Be", 0.9556, 0.924, 0.3964], ["O", 0.8053, 0.8764, 0.3631], ["O", 0.6468, 0.8212, 0.7607], ["Be", 0.1559, 0.8678, 0.7783], ["O", 0.3482, 0.9883, 0.7821], ["O", 0.6798, 0.5169, 0.634], ["O", 0.4566, 0.5732, 0.6327], ["O", 0.8215, 0.3567, 0.6493], ["Be", 0.8321, 0.8469, 0.6101], ["Be", 0.7087, 0.0145, 0.6357], ["O", 0.0068, 0.6078, 0.3162], ["Be", 0.0533, 0.2502, 0.3991], ["O", 0.2197, 0.9704, 0.4483], ["Be", 0.9654, 0.0824, 0.6887], ["O", 0.3815, 0.31, 0.6301], ["Be", 0.6737, 0.8028, 0.405], ["Be", 0.0576, 0.0721, 0.7935], ["Be", 0.4133, 0.3551, 0.3209], ["O", 0.9212, 0.3429, 0.269], ["O", 0.123, 0.1238, 0.6588], ["Be", 0.2514, 0.4664, 0.3305], ["Be", 0.2968, 0.1084, 0.7959], ["Be", 0.7991, 0.7015, 0.4599], ["Be", 0.0391, 0.6954, 0.6769], ["Be", 0.4618, 0.0156, 0.8269], ["O", 0.3683, 0.2561, 0.4629], ["O", 0.0815, 0.4508, 0.8342], ["Be", 0.4574, 0.0013, 0.3172], ["O", 0.0052, 0.0866, 0.4157], ["O", 0.8242, 0.202, 0.8235], ["O", 0.3964, 0.7802, 0.7366], ["O", 0.7991, 0.6034, 0.5221], ["Be", 0.8256, 0.234, 0.6863], ["O", 0.1185, 0.0509, 0.5271], ["O", 0.2269, 0.7607, 0.2407], ["O", 0.4826, 0.7231, 0.5307], ["O", 0.2539, 0.3909, 0.71], ["O", 0.864, 0.171, 0.3605], ["Be", 0.0416, 0.9406, 0.2821], ["O", 0.6469, 0.674, 0.4437], ["Be", 0.6179, 0.9236, 0.2596], ["O", 0.3165, 0.9203, 0.362], ["Be", 0.5241, 0.8409, 0.7796], ["Be", 0.5544, 0.7318, 0.5923], ["Be", 0.9813, 0.0363, 0.4875], ["O", 0.6847, 0.3281, 0.5445], ["Be", 0.301, 0.1114, 0.2562], ["O", 0.7367, 0.1879, 0.4564], ["O", 0.1207, 0.317, 0.333], ["Be", 0.0503, 0.5744, 0.8226], ["O", 0.3442, 0.186, 0.8618], ["O", 0.5898, 0.1181, 0.3516], ["O", 0.8858, 0.0833, 0.5171], ["Be", 0.4648, 0.5823, 0.3944], ["Be", 0.5034, 0.2445, 0.8696], ["Be", 0.8163, 0.9834, 0.2356], ["Be", 0.6984, 0.8458, 0.6907], ["Be", 0.7962, 0.885, 0.7963], ["Be", 0.6844, 0.5979, 0.5713], ["O", 0.9382, 0.9846, 0.2665], ["Be", 0.2649, 0.916, 0.2413], ["O", 0.5239, 0.5171, 0.7429], ["Be", 0.1572, 0.4418, 0.5693], ["O", 0.1341, 0.9935, 0.7936], ["Be", 0.2352, 0.4751, 0.4795], ["Be", 0.3252, 0.934, 0.6097], ["Be", 0.555, 0.0986, 0.6786], ["Be", 0.6835, 0.3823, 0.6651], ["O", 0.404, 0.0547, 0.2579], ["Be", 0.577, 0.5616, 0.6725], ["Be", 0.3591, 0.4147, 0.7616], ["O", 0.1633, 0.9718, 0.2421], ["O", 0.1624, 0.8049, 0.7137], ["Be", 0.3758, 0.3895, 0.494], ["O", 0.3858, 0.5168, 0.4535], ["Be", 0.7452, 0.3179, 0.4839], ["O", 0.5682, 0.1572, 0.8588], ["Be", 0.9328, 0.612, 0.4755], ["Be", 0.6545, 0.6752, 0.7579], ["Be", 0.6711, 0.1049, 0.8407], ["O", 0.8978, 0.6184, 0.7107], ["O", 0.2995, 0.8068, 0.5725], ["Be", 0.5315, 0.8695, 0.428], ["Be", 0.313, 0.5178, 0.6639], ["O", 0.7154, 0.7121, 0.6912], ["O", 0.931, 0.864, 0.4645], ["O", 0.6483, 0.3887, 0.4467], ["O", 0.6992, 0.7446, 0.5759], ["Be", 0.1562, 0.654, 0.2949], ["Be", 0.4582, 0.8407, 0.676], ["O", 0.1729, 0.5621, 0.5173], ["O", 0.9029, 0.4588, 0.4666], ["Be", 0.7716, 0.2243, 0.2495], ["O", 0.2617, 0.6112, 0.3196], ["Be", 0.6931, 0.2433, 0.5955], ["Be", 0.9044, 0.4472, 0.3107], ["Be", 0.8182, 0.4934, 0.753], ["O", 0.1166, 0.7392, 0.8282], ["O", 0.0691, 0.2, 0.8288], ["Be", 0.5257, 0.6273, 0.4941], ["O", 0.365, 0.254, 0.7497], ["Be", 0.9467, 0.687, 0.5704], ["O", 0.5033, 0.3045, 0.3502], ["Be", 0.404, 0.4333, 0.5884], ["Be", 0.4137, 0.7399, 0.3274], ["Be", 0.3227, 0.8772, 0.728], ["Be", 0.9361, 0.6934, 0.3441], ["O", 0.0579, 0.7394, 0.5134], ["O", 0.1696, 0.4835, 0.6372], ["O", 0.564, 0.2206, 0.6414], ["O", 0.7806, 0.3735, 0.3553], ["O", 0.5504, 0.4002, 0.843], ["O", 0.6672, 0.3819, 0.7353], ["Be", 0.6509, 0.4343, 0.5139], ["Be", 0.9701, 0.2665, 0.3116], ["O", 0.0955, 0.365, 0.4474], ["O", 0.6865, 0.0941, 0.6954], ["O", 0.4178, 0.9572, 0.6668], ["O", 0.4221, 0.8814, 0.4648], ["O", 0.742, 0.0733, 0.238], ["Be", 0.5007, 0.306, 0.4188], ["Be", 0.7926, 0.4659, 0.4097], ["O", 0.7285, 0.1213, 0.584], ["O", 0.6859, 0.8324, 0.2512], ["Be", 0.3772, 0.3371, 0.852], ["Be", 0.1556, 0.3615, 0.8323], ["Be", 0.1514, 0.681, 0.5531], ["O", 0.776, 0.724, 0.8078], ["Be", 0.2507, 0.1118, 0.4826], ["O", 0.2998, 0.0565, 0.5976], ["O", 0.5038, 0.7443, 0.3828], ["O", 0.3173, 0.4231, 0.8277], ["O", 0.9806, 0.3511, 0.5603], ["Be", 0.816, 0.66, 0.6664], ["Be", 0.4221, 0.1997, 0.6184], ["Be", 0.882, 0.188, 0.5599], ["O", 0.8294, 0.7019, 0.2954], ["O", 0.5802, 0.8477, 0.6427], ["Be", 0.7357, 0.1927, 0.3849], ["O", 0.478, 0.8733, 0.2893], ["O", 0.3069, 0.2505, 0.2723], ["O", 0.6937, 0.9479, 0.4349], ["O", 0.9287, 0.78, 0.6184], ["O", 0.6577, 0.2711, 0.2529], ["O", 0.965, 0.2358, 0.6903], ["O", 0.8716, 0.6366, 0.4114], ["Be", 0.273, 0.2498, 0.6849], ["O", 0.0236, 0.6123, 0.6075], ["H", 0.5665, 0.1948, 0.239], ["H", 0.2174, 0.2487, 0.2752], ["H", 0.797, 0.6376, 0.2625], ["H", 0.3218, 0.7731, 0.2404], ["H", 0.6294, 0.4927, 0.8512], ["H", 0.1216, 0.7733, 0.8682], ["H", 0.8562, 0.7136, 0.7985], ["H", 0.8458, 0.9477, 0.8907]]}, "definitions": "The barrier for holes is the channel's valence edge less the insulator's, and that for electrons is the insulator's conduction edge less the channel's. By our own rule, the glass's valence edge passes over one filled level for every 20 anions, which in oxides usually puts it 0.2 to 0.7 eV under the highest, and with nitrogen can put it further. Its conduction edge passes over up to as many empty levels that are spread over fewer than ten atoms.", "run_times": ["r²SCAN and HSE06 on the channel in our DFT code, 2 runs (3 to 12 atoms): 22 to 28 s each on 16 vCPUs (AMD EPYC, Intel Xeon).", "melt, quench and vibrations of the glass with PET-MAD, 6 runs (152 atoms): 3,662 to 5,825 s each on 4 vCPUs (AMD EPYC).", "r²SCAN relaxation of the glass in our DFT code, 6 runs (152 atoms): 61 to 230 s each on 16 vCPUs (AMD EPYC, Intel Xeon).", "levels of the glass in our DFT code, once with HSE06 and twice with dielectric-dependent PBE0, 6 runs (152 atoms): 126 to 235 s each on 16 vCPUs (AMD EPYC, Intel Xeon).", "melt and quench of the film with PET-MAD, 16 runs (180 atoms): 1,250 to 4,261 s each on 4 vCPUs (AMD EPYC, Intel Xeon).", "relaxation of the sheet on the film with PET-MAD and D3, 16 runs (216 atoms): 903 to 1,410 s each on 4 vCPUs (AMD EPYC).", "r²SCAN+rVV10 relaxation of the stack in our DFT code, 16 runs (216 atoms): 51 to 96 s each on 16 vCPUs (AMD EPYC, Intel Xeon)."]}